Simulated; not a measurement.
{"material": "amorphous Si₆₁Ga₃₉ oxide", "nominal_atomic_percent": {"Ga": 13.9, "O": 64.35, "Si": 21.75}, "how_its_cells_were_made": "The learned potential PET-MAD-S 1.6 cooled 6 melts of about 101 atoms (starting temperature 4000 to 4500 K) at 88 to 98 K/ps, with its pressure corrected to DFT's, to 45% of their starting temperature, and then to 300 K in a few ps. VASP, in r²SCAN+rVV10 without spin, then relaxed each glass's atoms and volume at 0 K. Springs kept the hot anions from pairing. So fast a quench leaves more disorder than a real glass has, and the composition may really crystallise or unmix.", "cell": "Number 5 of 6. One cell's values scatter about the glass's.", "atoms_in_the_cell": {"Ga": 14, "O": 65, "Si": 22}, "structure": {"method": "A learned potential's quench, last relaxed in r²SCAN+rVV10 by our DFT code.", "cubic_cell_side_angstrom": 11.354, "positions_angstrom": {"Ga": [[3.2, 5.54, 3.4], [5.2, 8.58, 10.7], [10.91, 7.62, 2.36], [4.32, 10.7, 1.46], [7.13, 11.08, 2.04], [4.8, 1.7, 3.62], [0.65, 4.87, 1.19], [9.81, 5.68, 10.84], [9.43, 0.27, 4.3], [3.51, 6.45, 0.33], [11.2, 1.19, 10.73], [3.48, 10.79, 9.55], [5.57, 8.32, 2.22], [2.14, 7.37, 5.87]], "O": [[8.88, 9.12, 8.41], [2.38, 7.29, 1.45], [8.83, 5.78, 5.57], [0.94, 8.68, 5.77], [2.88, 1.24, 9.98], [1.08, 2.11, 0.27], [7.76, 11.12, 9.77], [11.11, 3.87, 4.49], [4.5, 2.93, 8.72], [8.79, 4.04, 3.46], [9.58, 1.65, 10.32], [2.1, 5.12, 11.29], [6.6, 5.01, 4.48], [10.89, 6.36, 1.0], [1.48, 5.66, 5.64], [2.72, 1.59, 7.3], [10.25, 7.34, 7.01], [0.43, 11.0, 10.09], [6.11, 9.77, 1.18], [3.79, 9.23, 2.57], [4.03, 9.98, 11.08], [7.9, 0.82, 5.12], [0.92, 8.75, 2.85], [1.74, 6.05, 8.88], [0.11, 10.64, 7.43], [6.78, 8.14, 3.49], [4.02, 5.18, 1.77], [3.59, 2.98, 0.41], [8.97, 8.36, 4.94], [2.97, 7.32, 4.03], [10.86, 3.65, 1.82], [5.47, 0.24, 2.75], [5.49, 4.43, 6.77], [5.86, 2.56, 5.01], [6.55, 8.72, 9.59], [6.69, 4.4, 9.1], [3.64, 7.48, 10.04], [5.17, 7.33, 0.73], [3.98, 4.5, 4.61], [7.11, 2.28, 10.55], [1.9, 3.43, 9.07], [4.96, 0.11, 8.84], [4.28, 5.46, 8.8], [11.23, 4.58, 10.36], [8.1, 3.35, 5.95], [4.61, 0.04, 6.23], [6.57, 1.52, 7.28], [6.78, 10.27, 7.44], [10.04, 1.65, 3.33], [3.02, 0.58, 1.29], [8.16, 0.61, 0.92], [9.47, 6.82, 9.53], [8.41, 4.62, 11.17], [2.01, 11.02, 5.64], [0.01, 8.58, 9.06], [5.28, 2.97, 2.45], [10.79, 10.67, 4.91], [8.3, 10.36, 3.3], [1.4, 5.23, 3.01], [10.84, 6.61, 4.27], [3.32, 7.4, 7.24], [2.29, 9.86, 8.64], [9.2, 8.12, 2.32], [5.82, 4.33, 0.18], [3.31, 1.62, 4.6]], "Si": [[7.1, 3.91, 10.6], [2.64, 1.71, 0.25], [8.13, 4.55, 4.83], [5.71, 0.13, 7.44], [3.15, 0.74, 5.94], [8.29, 8.71, 3.5], [5.28, 4.3, 8.35], [2.45, 8.26, 2.72], [9.98, 7.94, 8.52], [10.21, 3.23, 3.22], [1.38, 4.79, 9.82], [4.74, 3.79, 1.23], [7.21, 2.01, 5.88], [0.52, 5.27, 4.43], [0.69, 10.04, 8.82], [3.02, 2.34, 8.69], [0.6, 10.25, 5.91], [8.14, 1.04, 10.72], [3.23, 6.68, 8.65], [9.75, 7.09, 5.52], [5.41, 4.2, 5.2], [7.49, 9.8, 8.85]]}}, "density": {"method": "The volume that VASP's r²SCAN+rVV10 gave after the learned potential's quench.", "known_error": "It was 4% from the measured density (root mean square) in 45 oxide glasses and dense films.", "g_per_cm3": 2.99}, "thermal_conductivity": {"method": "Calculated by the harmonic theory of Allen and Feldman, in r²SCAN+rVV10 without spin, by our plane-wave PAW DFT code. That relaxed the cell's atoms again at its volume, to 0.003 eV/Å, and found its force constants by perturbation theory, at 500 eV and Γ. They were interpolated to 4×4×4 wavevectors, with the long-ranged forces of the Born charges. A mode's diffusivity sums its couplings to the others by the heat flux, and we gave that sum's delta function a Gaussian's standard deviation of 1.4 meV, which is four spacings of the lower half of the modes. The modes have Bose–Einstein statistics, and the structure is frozen at every temperature. Anharmonicity, the long free paths of sound waves, any electrons' heat and a film's interfaces are left out.", "known_error": "It usually reads low, and it failed its check on films. For about 55 bulk oxide glasses at room temperature, it gave a median 0.8 of the measured value, and 0.65 to 1.1 for eight in ten. About a quarter of those were measured as diffusivities, which we multiplied by our own heat capacities. For 19 oxide and nitride films the median was 0.8 too, but that range was 0.5 to 1.6, and it predicted the changes between one laboratory's films no better than assuming none. In–Zn and In–Ga–Zn oxides read 0.45 to 0.75, and no oxide of Hf or Zr could be checked. Other temperatures are nearly unchecked, and the cold values can be much lower still, as Si₃N₄'s was at 100 K.", "at_300_k_w_per_m_k": 0.663, "along_x_y_and_z_at_300_k_w_per_m_k": [0.71, 0.661, 0.619], "by_temperature_w_per_m_k": {"100 K": 0.384, "150 K": 0.498, "200 K": 0.572, "250 K": 0.624, "300 K": 0.663, "400 K": 0.718, "500 K": 0.753, "600 K": 0.776}}, "dielectric_response": {"method": "Perturbation theory in r²SCAN+rVV10 by our DFT code, on a shifted 2×2×2 mesh, with the ions' part from the harmonic modes at Γ. One soft mode can dominate that part in a cell.", "known_error": "These weren't themselves checked against measurements. In 356 oxide cells both constants were a median 2% above those of a method in VASP, whose static constant erred by about 25% against measured oxides. That one was 1.6 to 1.8 times too high for five of nine films with much La or Zr, and only 0.4 to 0.6 of the four highest measured constants, those of Nb₂O₅, SrTa₂O₆, LaLuO₃ and a bismuth borate.", "electronic_dielectric_constant": 2.44, "static_dielectric_constant": 5.38, "mean_born_charges_e": {"Ga": 2.73, "O": -1.69, "Si": 3.24}}, "run_times": ["r²SCAN+rVV10 relaxation, perturbation theory with a field and Allen–Feldman sums in our DFT code (101 atoms): 531 s on 16 vCPUs (AMD EPYC)."]}